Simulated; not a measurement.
{"material": "amorphous SiO₂/largely crystalline HfO₂ with an oxide layer of 50% Sr and 50% V", "family": "dipole layers between amorphous silica and largely crystalline hafnia", "design": {"dopant": "V", "codopant": "Sr", "share": 50}, "added_cations_1e14_per_cm2": {"Sr": 3.63, "V": 3.63}, "method": "Learned potentials made this structure. NEP89 quenched the two films, and PET-MAD relaxed them, and then, with every mass set to 25 u, melted the middle of the stack at 5000 K, held it at 3200 K for 4.5 ps, cooled it to 1400 K in 9 ps and then to 100 K, and relaxed it. r²SCAN at 500 eV (PAW, Γ point, dipole correction) then relaxed it for up to 12 steps, towards 0.12 eV/Å. Atoms tagged 0 stayed where the potentials put them, and those tagged 2 moved as one body. The undoped stacks' and crystalline oxides' values were calculated beforehand in the DFT code, with the same PAW files. A threshold shift is the vacuum step of a blank, which is the same stack with a layer of HfO₂, less this stack's.", "check_against_measurements": "This method missed its check: for six elements, differences between mean shifts were 0.32 V off, where 0.25 was allowed and predicting no change gives 0.44. That supports a large change's direction, and not its size. The other quantities are unchecked. Measured with Sr alone, in other stacks: the most negative of five caps of unknown dose (Kirsch et al., Applied Physics Letters, 2008), whose shifts were 0.25 to 0.6 V in size (Sivasubramani et al., VLSI Symposium 2007). No measured shift was compared for V.", "limits": "There is no silicon channel, gate metal or fixed charge, and the layer was put at the interface by hand. The potentials have no explicit long-range electrostatics. PET-MAD's energies favour large dipoles more than r²SCAN's do, so it probably exaggerates differences between layers. The slab's free faces can set its gap. The melt's height is fixed by an assumed volume for each oxide, which the added thickness mostly repeats.", "note": "This is one small glass. Its step scatters from glass to glass by 0.6 to 1.2 V, depending on the layer, so only the mean of many is a prediction. A state's shares are as the DFT code divides it among the atoms, and another division would give other shares.", "zero_of_the_shifts": "The blank only adds HfO₂ to HfO₂, which should shift nothing, yet its vacuum step lies 0.26 ± 0.05 V from that of the stack with no layer, for an unknown cause. So the zero of these shifts is unsure by about that much, and those from the blank were mostly more negative than the measured ones.", "threshold_shift_of_all_cells_V": {"mean": -0.648, "standard_error": 0.08, "cells": 126, "mean_from_the_stack_with_no_layer": -0.387}, "r2SCAN": {"vacuum_step_hafnia_less_silica_eV": -0.411, "slab_gap_eV": 1.521, "highest_filled_state_shares": {"Si": 0.0, "O": 0.95, "Hf": 0.05, "Sr": 0.0, "V": 0.0}, "lowest_empty_state_shares": {"Si": 0.01, "O": 0.24, "Hf": 0.01, "Sr": 0.0, "V": 0.75}, "threshold_shift_V": -1.007, "largest_force_left_eV_per_angstrom": 0.087, "dopants": {"Sr": {"effective_coordination_number": 5.09, "oxygen_bond_angstrom": 2.517, "share_of_its_oxygens_on_Si": 0.47, "share_of_its_oxygens_on_Hf": 0.32}, "V": {"effective_coordination_number": 3.94, "oxygen_bond_angstrom": 1.737, "share_of_its_oxygens_on_Si": 0.25, "share_of_its_oxygens_on_Hf": 0.44}}, "Si_O_Si_bridges": 43, "oxygens_on_one_Si": 9, "O_O_bonds": 0}, "structure_from_the_learned_potentials": {"cell_angstrom": [10.5, 10.5, 30.0], "elements": "Si O O Si Si Si Si O O Si Si O Si O O O O O O Si O O Si O O O O Si O Si O Si O O O O O O Si O O O Si O Si O Si Si O Si O Si Si O O Si O O O O O O O Si O Si O O O O O O O O O Hf Hf Hf O O O Hf O Hf O Hf O Hf Hf Hf O O O Hf O O Hf Hf O O Hf Hf O O O Hf O O Hf O O Hf O O O O O Hf Hf O O Hf O O Hf O O Hf Hf O O O O O O O O O O O Hf O O O O Sr V O Sr Sr O O O O V O O O V O Sr O O V O O", "tags": "0001100000110101011101100110010111110111010011111000110111100100101010101212122222122221221121121121212111221112112121221122122221112112112111221111111111111111111111", "positions_angstrom": [[0.76, 0.581, 6.147], [4.452, 4.374, 8.313], [8.65, 3.185, 7.036], [3.707, 3.425, 12.542], [10.266, 5.069, 10.497], [4.683, 7.5, 6.846], [5.706, 1.906, 6.239], [0.191, 9.733, 6.854], [2.17, 0.05, 5.494], [8.631, 1.666, 6.447], [6.213, 6.903, 10.826], [4.625, 6.858, 10.514], [9.533, 9.768, 7.996], [7.747, 3.217, 16.194], [4.379, 6.017, 6.233], [1.495, 6.909, 12.58], [1.183, 1.844, 7.072], [1.621, 0.453, 11.199], [8.589, 5.585, 16.257], [8.071, 1.498, 12.298], [5.341, 3.475, 5.975], [5.7, 10.091, 9.517], [6.752, 4.234, 12.628], [3.704, 10.429, 7.749], [3.813, 7.754, 8.202], [4.303, 10.06, 11.691], [10.45, 6.65, 10.383], [9.352, 4.511, 7.64], [2.787, 3.875, 6.336], [9.142, 7.11, 16.011], [4.206, 8.718, 5.856], [7.273, 4.718, 15.742], [10.251, 10.095, 9.408], [0.081, 4.292, 11.78], [7.222, 4.723, 14.12], [6.831, 0.556, 11.682], [7.197, 1.58, 5.696], [6.452, 8.398, 11.452], [3.238, 4.311, 9.45], [6.611, 5.611, 11.751], [8.646, 0.603, 7.689], [3.586, 3.976, 10.995], [1.56, 3.396, 7.283], [2.054, 3.38, 8.829], [3.306, 7.196, 9.629], [2.871, 3.945, 13.794], [0.967, 7.653, 11.326], [3.224, 0.732, 11.295], [2.184, 8.146, 10.298], [7.62, 7.162, 7.995], [9.89, 1.242, 5.454], [4.726, 0.668, 8.779], [5.858, 9.883, 11.138], [3.343, 1.82, 12.492], [8.622, 8.436, 7.992], [0.072, 10.416, 10.953], [7.134, 6.78, 9.493], [3.81, 1.377, 9.913], [5.312, 3.497, 12.908], [9.582, 4.357, 9.236], [0.354, 4.46, 7.004], [0.063, 8.976, 11.694], [4.675, 0.869, 5.52], [4.265, 4.461, 6.688], [9.509, 0.977, 11.6], [3.661, 10.243, 6.124], [2.538, 5.775, 9.438], [8.454, 5.859, 7.411], [0.227, 7.041, 15.733], [5.608, 1.663, 7.856], [7.7, 3.108, 11.91], [6.298, 7.531, 7.108], [2.32, 5.189, 20.75], [6.577, 1.541, 24.544], [4.954, 8.509, 20.862], [5.139, 1.54, 23.018], [0.553, 1.573, 18.879], [10.394, 5.035, 23.014], [6.251, 10.289, 22.731], [9.022, 5.034, 24.482], [3.725, 6.795, 22.539], [10.389, 1.539, 23.015], [7.092, 1.117, 20.66], [5.136, 8.541, 23.024], [3.723, 10.293, 22.536], [7.724, 10.288, 24.116], [8.983, 3.28, 22.531], [3.59, 6.769, 20.408], [7.727, 6.787, 24.116], [7.728, 3.284, 24.114], [1.673, 3.067, 19.605], [7.572, 10.286, 15.984], [3.766, 8.545, 24.496], [0.866, 5.097, 19.272], [7.38, 10.288, 18.534], [8.977, 6.79, 22.532], [3.613, 10.114, 20.47], [8.586, 10.408, 20.423], [1.325, 8.54, 24.543], [10.062, 5.216, 20.822], [2.474, 6.79, 24.121], [5.889, 5.005, 18.697], [6.26, 3.288, 22.723], [10.155, 1.283, 20.673], [10.228, 6.906, 18.877], [3.482, 3.521, 20.42], [1.01, 3.287, 22.723], [6.583, 5.036, 24.544], [0.994, 8.573, 19.259], [4.69, 9.925, 18.764], [6.105, 8.197, 16.917], [2.476, 3.287, 24.117], [2.018, 0.115, 19.311], [4.038, 4.125, 18.622], [1.003, 6.789, 22.73], [4.824, 6.866, 18.837], [1.001, 10.29, 22.73], [8.899, 6.885, 20.408], [2.472, 10.291, 24.12], [9.018, 8.539, 24.486], [7.32, 6.386, 19.225], [6.038, 1.349, 18.953], [3.767, 1.54, 24.492], [3.732, 3.286, 22.535], [6.202, 8.368, 19.024], [6.252, 6.79, 22.733], [1.33, 5.037, 24.543], [10.388, 8.54, 23.016], [5.143, 5.037, 23.019], [10.16, 8.559, 20.884], [2.149, 6.798, 18.838], [2.403, 8.479, 20.698], [8.974, 10.29, 22.529], [4.949, 5.05, 20.837], [4.406, 1.588, 20.471], [6.578, 8.539, 24.546], [1.765, 1.569, 17.12], [10.006, 10.027, 18.682], [1.325, 1.543, 24.545], [4.773, 1.505, 17.19], [3.2, 0.188, 17.117], [10.053, 3.677, 18.239], [3.771, 5.038, 24.488], [9.017, 1.534, 24.489], [3.008, 6.677, 15.841], [1.122, 1.09, 14.53], [9.067, 9.984, 17.042], [8.05, 1.379, 13.858], [0.816, 5.225, 13.927], [5.753, 1.136, 14.733], [5.945, 5.035, 16.586], [1.435, 5.191, 17.196], [10.19, 10.004, 15.884], [8.792, 8.217, 17.186], [1.787, 6.911, 16.83], [6.655, 3.203, 18.844], [10.469, 3.185, 15.481], [8.158, 7.654, 14.819], [6.865, 8.742, 15.508], [9.412, 1.445, 17.363], [3.318, 3.776, 16.416], [3.248, 0.262, 15.22], [7.638, 8.569, 20.468], [9.413, 3.046, 16.76], [5.776, 9.178, 14.395], [1.888, 8.736, 17.332]]}, "structure_after_r2SCAN": {"cell_angstrom": [10.5, 10.5, 30.0], "elements": "Si O O Si Si Si Si O O Si Si O Si O O O O O O Si O O Si O O O O Si O Si O Si O O O O O O Si O O O Si O Si O Si Si O Si O Si Si O O Si O O O O O O O Si O Si O O O O O O O O O Hf Hf Hf O O O Hf O Hf O Hf O Hf Hf Hf O O O Hf O O Hf Hf O O Hf Hf O O O Hf O O Hf O O Hf O O O O O Hf Hf O O Hf O O Hf O O Hf Hf O O O O O O O O O O O Hf O O O O Sr V O Sr Sr O O O O V O O O V O Sr O O V O O", "tags": "0001100000110101011101100110010111110111010011111000110111100100101010101212122222122221221121121121212111221112112121221122122221112112112111221111111111111111111111", "positions_angstrom": [[0.76, 0.581, 6.147], [4.452, 4.374, 8.313], [8.65, 3.185, 7.036], [3.811, 3.41, 12.481], [10.268, 5.068, 10.492], [4.683, 7.5, 6.846], [5.706, 1.906, 6.239], [0.191, 9.733, 6.854], [2.17, 0.05, 5.494], [8.631, 1.666, 6.447], [6.198, 6.917, 10.798], [4.607, 6.889, 10.515], [9.533, 9.768, 7.996], [8.025, 3.196, 15.984], [4.379, 6.017, 6.233], [1.52, 6.904, 12.522], [1.183, 1.844, 7.072], [1.637, 0.435, 11.209], [8.882, 5.565, 15.993], [8.119, 1.554, 12.143], [5.341, 3.475, 5.975], [5.712, 10.101, 9.505], [6.826, 4.215, 12.492], [3.704, 10.429, 7.749], [3.813, 7.754, 8.202], [4.312, 10.045, 11.659], [10.426, 6.651, 10.369], [9.352, 4.511, 7.64], [2.787, 3.875, 6.336], [9.416, 7.105, 15.788], [4.206, 8.718, 5.856], [7.547, 4.693, 15.543], [10.317, 10.058, 9.366], [0.104, 4.27, 11.753], [7.416, 4.694, 13.929], [6.828, 0.576, 11.675], [7.197, 1.58, 5.696], [6.48, 8.405, 11.402], [3.241, 4.315, 9.435], [6.588, 5.611, 11.683], [8.646, 0.603, 7.689], [3.659, 3.973, 10.953], [1.56, 3.396, 7.283], [2.054, 3.38, 8.829], [3.29, 7.202, 9.623], [3.003, 3.967, 13.721], [0.954, 7.654, 11.296], [3.24, 0.717, 11.272], [2.156, 8.159, 10.254], [7.62, 7.162, 7.995], [9.89, 1.242, 5.454], [4.726, 0.668, 8.779], [5.875, 9.887, 11.126], [3.37, 1.823, 12.449], [8.622, 8.436, 7.992], [0.093, 10.402, 10.91], [7.118, 6.774, 9.472], [3.802, 1.379, 9.895], [5.416, 3.443, 12.84], [9.582, 4.357, 9.236], [0.354, 4.46, 7.004], [0.051, 8.975, 11.667], [4.675, 0.869, 5.52], [4.265, 4.461, 6.688], [9.502, 0.986, 11.42], [3.661, 10.243, 6.124], [2.537, 5.774, 9.432], [8.454, 5.859, 7.411], [0.504, 7.067, 15.54], [5.608, 1.663, 7.856], [7.721, 3.126, 11.664], [6.298, 7.531, 7.108], [2.663, 5.158, 20.46], [6.93, 1.506, 24.261], [5.308, 8.482, 20.576], [5.492, 1.505, 22.735], [0.888, 1.539, 18.605], [10.748, 5.0, 22.731], [6.604, 10.254, 22.448], [9.375, 4.999, 24.199], [4.078, 6.76, 22.256], [10.742, 1.504, 22.732], [7.425, 1.081, 20.405], [5.49, 8.506, 22.741], [4.076, 10.258, 22.253], [8.077, 10.253, 23.833], [9.336, 3.244, 22.248], [3.926, 6.744, 20.135], [8.08, 6.752, 23.833], [8.081, 3.249, 23.831], [2.01, 3.034, 19.31], [7.843, 10.251, 15.71], [4.119, 8.51, 24.213], [1.207, 5.064, 18.991], [7.72, 10.297, 18.244], [9.33, 6.754, 22.248], [3.965, 10.08, 20.198], [8.927, 10.379, 20.16], [1.678, 8.505, 24.26], [10.404, 5.187, 20.524], [2.827, 6.754, 23.838], [6.236, 4.954, 18.518], [6.613, 3.253, 22.44], [10.497, 1.248, 20.392], [10.57, 6.891, 18.584], [3.794, 3.473, 20.162], [1.364, 3.252, 22.44], [6.936, 5.001, 24.261], [1.328, 8.544, 18.996], [5.021, 9.883, 18.48], [6.369, 8.171, 16.626], [2.829, 3.252, 23.834], [2.36, 0.097, 19.045], [4.404, 4.045, 18.385], [1.356, 6.754, 22.447], [5.171, 6.824, 18.576], [1.354, 10.255, 22.447], [9.252, 6.857, 20.127], [2.825, 10.256, 23.837], [9.371, 8.504, 24.203], [7.671, 6.342, 18.96], [6.389, 1.352, 18.705], [4.12, 1.505, 24.209], [4.085, 3.251, 22.252], [6.542, 8.325, 18.73], [6.605, 6.755, 22.45], [1.684, 5.002, 24.26], [10.741, 8.505, 22.733], [5.496, 5.002, 22.736], [10.508, 8.527, 20.608], [2.5, 6.778, 18.554], [2.752, 8.452, 20.418], [9.327, 10.255, 22.246], [5.299, 5.009, 20.559], [4.752, 1.553, 20.201], [6.931, 8.504, 24.263], [2.08, 1.52, 16.841], [10.332, 9.976, 18.413], [1.678, 1.508, 24.262], [5.097, 1.506, 16.958], [3.546, 0.159, 16.91], [10.391, 3.66, 17.963], [4.124, 5.003, 24.205], [9.37, 1.499, 24.206], [3.304, 6.704, 15.534], [1.474, 1.043, 14.396], [9.321, 9.952, 16.818], [8.188, 1.543, 13.697], [0.938, 5.168, 13.876], [5.985, 1.095, 14.574], [6.233, 5.014, 16.395], [1.778, 5.184, 16.91], [10.437, 9.971, 15.652], [9.01, 8.18, 16.97], [2.113, 6.921, 16.56], [7.067, 3.176, 18.596], [10.71, 3.102, 15.24], [8.474, 7.633, 14.556], [7.16, 8.71, 15.227], [9.701, 1.406, 17.153], [3.692, 3.8, 16.18], [3.606, 0.174, 15.021], [7.989, 8.543, 20.156], [9.684, 2.996, 16.537], [6.078, 9.149, 14.109], [2.23, 8.721, 17.074]]}, "run_times": ["melt and quench of 2 cells with the learned potential PET-MAD, 64 runs (166 atoms): 2,007 to 5,670 s each on 4 vCPUs (AMD EPYC, Intel Xeon).", "r²SCAN relaxation, 128 runs (166 atoms): 115 to 1,144 s each on 16 vCPUs (AMD EPYC, Intel Xeon).", "HSE06 single point, 4 runs (166 atoms): 723 to 1,045 s each on 16 vCPUs (AMD EPYC, Intel Xeon)."]}